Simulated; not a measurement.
{"formula": "MgNiPt2", "space_group": "P4/mmm", "property": "relaxed structure and formation energy", "method": {"name": "r²SCAN", "program": "our DFT code", "known_error": "On magnetic metals in our tests, it missed measured formation enthalpies by 0.08 eV per atom and volumes by 2% on average. Its competing phases and elements may have used any of our builds. Put on one zero, their energies agreed within 0.13 meV per atom in nine of ten, but about one magnetic run in fifty ended in another state."}, "notes": ["A learned potential took the relaxation's first steps, and DFT finished it. No distortion of lower symmetry was looked for, except any that an order of spins or orbitals brings, so the crystal may be unstable against one.", "The values with spin–orbit coupling rest on a further run, with no atom moved and the spins started along c. All the others leave it out. In our tests on six compounds, our DFT code and VASP differed by 0.01 eV per atom on average in the coupling's effect on the formation energy.", "The hull is built from a list of measured and predicted phases of these elements, in the same method. Most of those were relaxed by a learned potential and then loosely by DFT, which in a few left the potential's cell as it was.", "In our tests the cohesive energies of 22 transition metals missed by 0.4 eV per atom on average, and a compound carries its elements' errors in proportion.", "The states at the Fermi level are averaged over about 0.1 eV.", "The formation energy is relative to hcp Mg, ferromagnetic fcc Ni and fcc Pt.", "r²SCAN can give a metal moments that are too large, or that the real one lacks, and can choose the wrong order."], "values": {"formation_energy_eV_per_atom": -0.47, "energy_above_hull_meV_per_atom": 72, "cohesive_energy_eV_per_atom": 4.9, "band_gap_eV": 0.0, "states_at_fermi_level_per_eV_per_atom": 0.51, "unenhanced_sommerfeld_coefficient_mJ_per_K2_per_mol_of_atoms": 1.2, "density_g_per_cm3": 13.98, "volume_Å3_per_atom": 14.05, "magnetic_order": "antiferromagnetic", "kind_of_order_is_decided_in_this_method": true, "net_moment_μB_per_formula_unit": 0.0, "formation_energy_with_spin_orbit_eV_per_atom": -0.443, "band_gap_with_spin_orbit_eV": 0.0, "states_at_fermi_level_with_spin_orbit_per_eV_per_atom": 0.54, "dimensions_of_bonding": 3, "is_polar": false, "nearest_neighbours_Å": {"Mg–Pt": 2.63, "Ni–Pt": 2.63}, "neighbours": {"Mg": "8 Pt at 2.63 Å, 2 Mg at 3.02 Å and 4 Ni at 3.05 Å", "Ni": "8 Pt at 2.63 Å, 2 Ni at 3.02 Å and 4 Mg at 3.05 Å", "Pt": "4 Mg at 2.63 Å, 4 Ni at 2.63 Å and 6 Pt (2 at 3.02 and 4 at 3.05 Å)"}, "lowest_mixture_of_other_formulas": [{"formula": "MgPt3", "space_group": "Pm-3m", "share_of_atoms": 0.333, "formation_energy_eV_per_atom": -0.625, "structure_is_from": "the Materials Project"}, {"formula": "MgPt", "space_group": "P4/mmm", "share_of_atoms": 0.333, "formation_energy_eV_per_atom": -0.912, "structure_is_by_analogy": true}, {"formula": "Ni3Pt", "space_group": "Pm-3m", "share_of_atoms": 0.333, "formation_energy_eV_per_atom": -0.09, "structure_is_from": "the Materials Project"}], "energy_above_that_mixture_meV_per_atom": 72}, "structure": {"cell": {"a": 4.316, "c": 3.017}, "sites": [["Mg", "1a", 0, 0, 0], ["Ni", "1c", 0.5, 0.5, 0], ["Pt", "2e", 0, 0.5, 0.5]], "relaxed_in": "r²SCAN", "before_relaxation": {"source": "a calculated one from the Alexandria database", "space_group": "P4/mmm", "cell": {"a": 4.462, "c": 2.902}, "sites": [["Mg", "1a", 0, 0, 0], ["Ni", "1c", 0.5, 0.5, 0], ["Pt", "2e", 0, 0.5, 0.5]]}}, "repeats": [{"of": "relaxation and ground state", "report": ["VASP relaxed MgNiPt₂ again in r²SCAN, from our DFT code's structure but with its own starting spins, with VASP's own PAW files and energies of the elements. Our DFT code's values are in brackets.", "It has space group P4/mmm, with a = 4.314 Å (4.316 Å), c = 3.018 Å (3.017 Å).", "Formation energy: −0.479 eV per atom (−0.470).", "Volume: 14.04 Å³ per atom (14.05).", "Gap: 0.00 eV (0.00).", "Net moment: 0.00 μB per formula unit (0.00).", "Largest site moment: 0.89 μB (0.87).", "Magnetism: antiferromagnetic, with no net moment. Spins are parallel out to 3.02 Å, and opposed in all of the Ni–Ni pairs at 4.31 Å and in all at 5.26 Å. The spins form alternating (110) layers, 3.1 Å apart. The moments within atomic spheres, whose radii are about 0.4 of each atom's shortest bond and so grow with it, are Ni ±0.89 μB.", "This is the lowest state found from ten collinear starts. On the structure relaxed from parallel spins, rougher runs with fewer k-points give the states these energies in meV per Ni, by the share of Ni–Ni pairs that are opposed: this order (none at 2.98 Å and all at 4.33 Å), −30; all at 2.98 Å and none at 4.33 Å, −14.4; parallel, 0; half at 2.98 Å and none at 4.33 Å, +6.5. With each relaxed and with the full k-points, this state lies 29 meV per Ni below parallel spins. The list leaves out further states, from +10.3 up."], "run_times": {"this_calculation": ["The learned potential PET-OMat, finite-difference Hessian to precondition DFT's relaxation, 7 runs: from 5 s to 13 s (both of those: 4 atoms) on 4 vCPUs (AMD EPYC), summing to 55 s."]}}], "notes_on_the_results": {"notes": ["Another structure of this formula, one built by analogy with a form of MgMnPt₂, in space group Fm-3m, lies 42 meV per atom above the crystal."]}, "run_times": {"relaxation_and_ground_state": ["The learned potential PET-OMat, first guess at the structure, which DFT may not use (4 atoms): 13 s on 4 vCPUs (AMD EPYC).", "Our DFT code, r²SCAN single point, 14 runs: from 10 s (4 atoms, 784 k-points, light settings) to 1.9 min (16 atoms, 200 k-points, spin-polarised, light settings) on 4 vCPUs (Intel Xeon), summing to 10 min.", "Our DFT code, r²SCAN single point (16 atoms, 256 k-points, spin-polarised, light settings): 16 s on 16 vCPUs (Intel Xeon).", "Our DFT code, r²SCAN relaxation (4 atoms, 648 k-points, spin-polarised, 5 steps): 18 s on 4 vCPUs (Intel Xeon).", "Our DFT code, r²SCAN relaxation, 2 runs (spin-polarised): 14 s (8 atoms, 350 k-points, 5 steps) and 17 s (4 atoms, 3,630 k-points, 6 steps) on 16 vCPUs (Intel Xeon).", "Our DFT code, r²SCAN single point with band energies (8 atoms, 784 k-points, bands at 198 k-points, spin-polarised): 18 s on 16 vCPUs (Intel Xeon).", "Our DFT code, r²SCAN single point with density of states (8 atoms, 250 k-points, 2,000-point k-mesh for the density of states, spin-polarised): 15 s on 16 vCPUs (Intel Xeon).", "Our DFT code, r²SCAN+SOC single point with density of states (8 atoms, 250 k-points, 2,000-point k-mesh for the density of states): 75 s on 16 vCPUs (Intel Xeon).", "Together these used 84 vCPU-minutes."]}}